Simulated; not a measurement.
{"formula": "Fe3Al2Si3O12", "space_group": "Ia-3d", "property": "formation and cohesive energy", "units": {"formation energy": "eV per atom", "cohesive energy": "eV per atom"}, "notes": ["The measured volume is a single paper's, mostly at room temperature, and other papers' can differ from it by 1 or 2%.", "These energies are for 0 K, without zero-point motion, and without spin–orbit coupling unless their method names it.", "The starting structure is a measured one from the Crystallography Open Database, with 80 atoms in the primitive cell.", "The ground states with a U are in r²SCAN+U (U = 2.5 eV on Fe) and PBE+U (U = 3.5 eV on Fe).", "Each ground state has the lowest of a few collinear magnetic orders, which needn't be the real crystal's.", "A method without structure_from relaxed the crystal itself. Its time sums all of its runs on this crystal, with any search of magnetic orders. A method with structure_from starts from that ground state, whose runs its time leaves out, and so does one with relaxed_again_from, which then relaxes the crystal by its own method. Runs on elements and free atoms, which many crystals share, are mostly left out too. Machines differ, so like runs' times can differ severalfold. K-points are counted before symmetry."], "notes_on_several_methods": [{"methods": ["LDA", "PBEsol", "optB88-vdW", "rev-vdW-DF2", "rVV10", "vdW-DF-cx", "vdW-DF3-opt2"], "note": "The ground state's runs didn't search the filling of the open d or f shell, so a state of lower energy, perhaps with a gap, may have been missed."}], "caution": "Some of these results are doubtful; see the notes after them.", "calculated": {"the local density approximation": [{"method": "LDA", "program": "our DFT code", "notes": ["Its PAW files were made for PBE, and in tests two programs' LDA formation energies typically differed by 0.01 eV per atom, and by 0.02 in oxides."], "values": {"formation energy": -2.485}, "volume_above_measured_percent": -4.4, "magnetic_order": "antiferromagnetic", "vCPU_hours": 8.8, "longest_run": "Our DFT code, LDA single point (80 atoms, 3×3×3 k-mesh, spin-polarised, light settings): 3.5 min on 16 vCPUs (AMD EPYC)"}], "GGAs": [{"method": "BLYP", "program": "our DFT code", "values": {"formation energy": -2.314}, "volume_above_measured_percent": 5.8, "magnetic_order": "ferrimagnetic", "vCPU_hours": 17, "longest_run": "Our DFT code, BLYP relaxation (80 atoms, 4×4×4 k-mesh, spin-polarised, 9 steps): 6.6 min on 16 vCPUs (AMD EPYC)"}, {"method": "PBE", "program": "our DFT code", "values": {"formation energy": -2.196}, "volume_above_measured_percent": 2.9, "magnetic_order": "ferrimagnetic", "vCPU_hours": 17, "longest_run": "Our DFT code, PBE relaxation (80 atoms, 4×4×4 k-mesh, spin-polarised, 7 steps): 6.0 min on 16 vCPUs (AMD EPYC)", "notes_on_the_results": {"notes": ["Its relaxed structure has space group Fdd2."]}}, {"method": "PBEsol", "program": "our DFT code", "values": {"formation energy": -2.26}, "volume_above_measured_percent": -1.1, "magnetic_order": "antiferromagnetic, undecided", "vCPU_hours": 7.3, "longest_run": "Our DFT code, PBEsol single point (80 atoms, 5×5×5 k-mesh, spin-polarised): 4.4 min on 16 vCPUs (Intel Xeon)", "notes_on_the_results": {"notes": ["Its formation energy is from hcp Fe (space group P6_3/mmc, antiferromagnetic in PBEsol, unlike the real metal; PBEsol puts this form 37 meV per atom lower than bcc Fe), fcc Al (space group Fm-3m), Si (space group Fd-3m) and O₂ molecules."]}}, {"method": "revPBE", "program": "our DFT code", "values": {"formation energy": -2.056}, "volume_above_measured_percent": 5.3, "magnetic_order": "ferrimagnetic", "vCPU_hours": 16, "longest_run": "Our DFT code, revPBE relaxation (80 atoms, 3×3×3 k-mesh, spin-polarised, 9 steps): 4.9 min on 16 vCPUs (AMD EPYC)"}, {"method": "RPBE", "program": "our DFT code", "values": {"formation energy": -2.046}, "volume_above_measured_percent": 6.1, "magnetic_order": "ferrimagnetic", "vCPU_hours": 17, "longest_run": "Our DFT code, RPBE relaxation (80 atoms, 3×3×3 k-mesh, spin-polarised, 8 steps): 6.0 min on 16 vCPUs (Intel Xeon)"}], "GGAs with dispersion forces": [{"method": "BEEF-vdW", "program": "VASP 6.6.1", "values": {"formation energy": -2.265}, "volume_above_measured_percent": 3.9, "magnetic_order": "antiferromagnetic"}, {"method": "optB88-vdW", "program": "VASP 6.6.1", "values": {"formation energy": -2.459}, "volume_above_measured_percent": 1.9, "magnetic_order": "antiferromagnetic, undecided"}, {"method": "PBE+D3", "program": "our DFT code", "caution": "Some of these results are doubtful; see the notes after them.", "values": {"formation energy": -2.289}, "volume_above_measured_percent": 0.5, "magnetic_order": "ferrimagnetic", "vCPU_hours": 18, "longest_run": "Our DFT code, PBE+D3 single point with band energies (80 atoms, 4×4×4 k-mesh, bands at 51 k-points, spin-polarised): 9.0 min on 16 vCPUs (AMD EPYC)"}, {"method": "rev-vdW-DF2", "program": "VASP 6.6.1", "values": {"formation energy": -2.365}, "volume_above_measured_percent": 0.8, "magnetic_order": "antiferromagnetic, undecided"}, {"method": "revPBE+D3", "program": "our DFT code", "caution": "Some of these results are doubtful; see the notes after them.", "values": {"formation energy": -2.241}, "volume_above_measured_percent": 0.3, "magnetic_order": "ferrimagnetic, undecided", "vCPU_hours": 23, "longest_run": "Our DFT code, revPBE+D3 single point with band energies (80 atoms, 4×4×4 k-mesh, bands at 51 k-points, spin-polarised): 18 min on 16 vCPUs (Intel Xeon)"}, {"method": "rVV10", "program": "VASP 6.6.1", "values": {"formation energy": -2.374}, "volume_above_measured_percent": 3.4, "magnetic_order": "antiferromagnetic"}, {"method": "vdW-DF-cx", "program": "VASP 6.6.1", "values": {"formation energy": -2.324}, "volume_above_measured_percent": -0.2, "magnetic_order": "antiferromagnetic, undecided"}, {"method": "vdW-DF2", "program": "VASP 6.6.1", "values": {"formation energy": -2.486}, "volume_above_measured_percent": 7.2, "magnetic_order": "antiferromagnetic"}, {"method": "vdW-DF3-opt2", "program": "VASP 6.6.1", "values": {"formation energy": -2.397}, "volume_above_measured_percent": 0.3, "magnetic_order": "antiferromagnetic, undecided"}], "meta-GGAs": [{"method": "LAK", "program": "VASP 6.6.1", "values": {"formation energy": -2.585}, "volume_above_measured_percent": 1.5, "magnetic_order": "antiferromagnetic"}, {"method": "MS2", "program": "VASP 6.6.1", "values": {"formation energy": -2.369}, "volume_above_measured_percent": -0.4, "magnetic_order": "antiferromagnetic"}, {"method": "r²SCAN", "program": "our DFT code", "values": {"formation energy": -2.558, "cohesive energy": 6.02}, "volume_above_measured_percent": -0.3, "magnetic_order": "ferrimagnetic, undecided", "vCPU_hours": 23, "longest_run": "Our DFT code, r²SCAN single point (80 atoms, 4×4×4 k-mesh, spin-polarised): 20 min on 16 vCPUs (Intel Xeon)"}, {"method": "r²SCAN", "program": "VASP 6.6.1", "values": {"formation energy": -2.564, "cohesive energy": 6.01}, "volume_above_measured_percent": -0.2, "magnetic_order": "ferrimagnetic, undecided"}, {"method": "r²SCAN+D3", "program": "our DFT code", "caution": "Some of these results are doubtful; see the notes after them.", "values": {"formation energy": -2.606}, "volume_above_measured_percent": -1.3, "magnetic_order": "ferrimagnetic, undecided", "vCPU_hours": 20, "longest_run": "Our DFT code, r²SCAN+D3 relaxation (80 atoms, 3×3×3 k-mesh, spin-polarised, 5 steps): 8.4 min on 16 vCPUs (AMD EPYC)"}, {"method": "r²SCAN+D4", "program": "our DFT code", "values": {"formation energy": -2.615}, "volume_above_measured_percent": -1.1, "magnetic_order": "ferrimagnetic, undecided", "vCPU_hours": 18, "longest_run": "Our DFT code, r²SCAN+D4 relaxation (80 atoms, 4×4×4 k-mesh, spin-polarised, 5 steps): 5.6 min on 16 vCPUs (AMD EPYC)"}, {"method": "r²SCAN+rVV10", "program": "our DFT code", "values": {"formation energy": -2.612, "cohesive energy": 6.16}, "volume_above_measured_percent": -1.1, "magnetic_order": "ferrimagnetic, undecided", "vCPU_hours": 18, "longest_run": "Our DFT code, r²SCAN+rVV10 relaxation (80 atoms, 3×3×3 k-mesh, spin-polarised, 6 steps): 5.0 min on 16 vCPUs (AMD EPYC)"}], "functionals with a Hubbard U": [{"method": "PBE+U", "program": "our DFT code", "is_fitted_to_such_measurements": true, "notes": ["The reference energies of O₂, F₂, Cl₂ and each metal with a U, and most values of U, were fitted to measured formation enthalpies, which may have included this crystal's."], "values": {"formation energy": -2.682}, "volume_above_measured_percent": 3.8, "magnetic_order": "antiferromagnetic", "vCPU_hours": 24, "longest_run": "Our DFT code, PBE+U search for the lowest filling of the orbitals (80 atoms, 2×2×2 k-mesh, spin-polarised, light settings): 25 min on 16 vCPUs (Intel Xeon)"}, {"method": "r²SCAN+U", "program": "our DFT code", "is_fitted_to_such_measurements": true, "notes": ["The reference energies of O₂, F₂, Cl₂ and each metal with a U, and most values of U, were fitted to measured formation enthalpies, which may have included this crystal's."], "values": {"formation energy": -2.712}, "volume_above_measured_percent": 0.3, "magnetic_order": "ferrimagnetic, undecided", "vCPU_hours": 51, "longest_run": "Our DFT code, r²SCAN+U search for the lowest filling of the orbitals (80 atoms, 2×2×2 k-mesh, spin-polarised, light settings): 47 min on 16 vCPUs (Intel Xeon)"}], "hybrid functionals": [{"method": "B3LYP", "program": "our DFT code", "values": {"formation energy": -2.665}, "volume_above_measured_percent": 2.5, "magnetic_order": "ferrimagnetic, undecided", "vCPU_hours": 63, "longest_run": "Our DFT code, r²SCAN single point (80 atoms, 4×4×4 k-mesh, spin-polarised): 20 min on 16 vCPUs (Intel Xeon)"}, {"method": "HSE06", "program": "our DFT code", "values": {"formation energy": -2.573}, "volume_above_measured_percent": 0.1, "magnetic_order": "ferrimagnetic, undecided", "vCPU_hours": 58, "longest_run": "Our DFT code, HSE06 single point (80 atoms, 2×2×2 k-mesh, spin-polarised): 21 min on 32 vCPUs (AMD EPYC)"}, {"method": "HSE06+D3", "program": "our DFT code", "caution": "Some of these results are doubtful; see the notes after them.", "values": {"formation energy": -2.663}, "volume_above_measured_percent": -2.4, "magnetic_order": "ferrimagnetic, undecided", "vCPU_hours": 69, "longest_run": "Our DFT code, HSE06+D3 single point (80 atoms, 2×2×2 k-mesh, spin-polarised): 30 min on 32 vCPUs (Intel Xeon)"}, {"method": "HSEsol", "program": "our DFT code", "values": {"formation energy": -2.643}, "volume_above_measured_percent": -2.3, "magnetic_order": "ferrimagnetic, undecided", "vCPU_hours": 267, "longest_run": "Our DFT code, HSEsol relaxation (80 atoms, 2×2×2 k-mesh, spin-polarised, 9 steps): 3.2 h on 32 vCPUs (Intel Xeon)"}, {"method": "PBE0", "program": "our DFT code", "values": {"formation energy": -2.585}, "volume_above_measured_percent": 0.0, "magnetic_order": "ferrimagnetic, undecided", "vCPU_hours": 77, "longest_run": "Our DFT code, PBE0 single point (80 atoms, 2×2×2 k-mesh, spin-polarised): 37 min on 32 vCPUs (Intel Xeon)"}, {"method": "r²SCAN0", "program": "our DFT code", "values": {"formation energy": -2.818}, "volume_above_measured_percent": -1.7, "magnetic_order": "ferrimagnetic, undecided", "vCPU_hours": 202, "longest_run": "Our DFT code, r²SCAN0 relaxation (80 atoms, 2×2×2 k-mesh, spin-polarised, 8 steps): 2.5 h on 32 vCPUs (Intel Xeon)"}, {"method": "r²SCANh", "program": "our DFT code", "values": {"formation energy": -2.668}, "volume_above_measured_percent": -0.9, "magnetic_order": "ferrimagnetic, undecided", "vCPU_hours": 111, "longest_run": "Our DFT code, r²SCANh relaxation (80 atoms, 2×2×2 k-mesh, spin-polarised, 7 steps): 48 min on 32 vCPUs (AMD EPYC)"}]}, "without_a_value": [{"methods": ["AM05 in VASP"], "why": "It ran, and gave no value of this that we count. Its report says: Elemental O couldn't be calculated in AM05, so there is no formation energy."}, {"methods": ["optB86b-vdW in VASP"], "why": "It ran, and gave no value of this that we count. Its report says: Elemental Fe couldn't be calculated in optB86b-vdW, so there is no formation energy."}, {"methods": ["SCAN in VASP"], "why": "Our set-up doesn't run it."}, {"methods": ["revTPSS in VASP"], "why": "It gave no result. It was stopped before it finished."}, {"methods": ["OFR2 in VASP"], "why": "Our set-up doesn't run it."}], "notes_on_the_results": {"notes_on_several_methods": [{"methods": ["BLYP", "PBE", "revPBE", "RPBE", "PBE+D3", "revPBE+D3", "r²SCAN in our DFT code", "r²SCAN+D3", "r²SCAN+D4", "r²SCAN+rVV10", "B3LYP", "HSE06", "HSE06+D3", "HSEsol", "PBE0", "r²SCAN0", "r²SCANh"], "note": "Its ground state is ferrimagnetic by opposed spins, unequal in size or number, on sites that are all alike in the starting structure."}, {"methods": ["PBE+D3", "revPBE+D3", "r²SCAN+D3", "HSE06+D3"], "note": "D3's coefficients change steeply with this crystal's size, which may have given it a false cell, energy, modulus or magnetic order."}]}}